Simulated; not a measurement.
{"formula": "Hg2NiTeO6", "space_group": "R-3", "property": "refractive index and optical absorption", "method": {"name": "r²SCAN+U by independent particles, moved to HSE06's gap, without excitons, local fields, phonons or spin–orbit coupling", "program": "dft", "known_error": "We have no test on magnets, and in our tests on 54 other crystals with direct gaps over 1.2 eV, it missed the refractive index measured below the gap by 3% on average."}, "notes": ["Spin–orbit coupling, which is left out, narrows the band gap by an estimated 0.07 eV, and may move the onsets by as much.", "The onsets share the error of HSE06's gap. In our tests on 44 magnetic insulators of 3d metals, HSE06 missed the measured gap, mostly an edge of absorption, by 0.7 eV on average, and was usually too wide.", "The remaining notes are on the crystal's structure and ground state.", "In our tests on oxides of divalent Mn or Ni, the gap in r²SCAN with a U was mostly too narrow, by up to 1.8 eV.", "r²SCAN+U can choose the wrong magnetic order, or give one to a crystal that really has none."], "caution": "Some of these results are doubtful; see the notes after them.", "values": {"refractive_index_at_long_wavelengths": 2.23, "electronic_permittivity": 4.95, "refractive_index_at_589_nm": 2.33, "refractive_index_at_589_nm_by_polarisation": {"across c": 2.37, "along c": 2.25}, "birefringence_at_long_wavelengths": 0.098, "birefringence_at_589_nm": 0.117, "abbe_number": null, "onset_of_direct_absorption_at_1_per_μm_eV": 2.92, "onset_above_band_gap_eV": 1.09, "onset_of_direct_absorption_at_10_per_μm_eV": 3.45, "direct_absorption_at_589_nm_per_μm": 0.071, "efficiency_of_an_ideal_solar_cell_0.5_μm_thick_by_direct_absorption_percent": 6.1}, "structure": {"cell": {"a": 5.495, "c": 13.645}, "sites": [["Hg", "6c", 0, 0, 0.25], ["Ni", "3a", 0, 0, 0], ["Te", "3b", 0, 0, 0.5], ["O", "18f", 0.0171, 0.4135, 0.2481]], "relaxed_in": "r²SCAN+U (U = 2.4 eV on Ni)", "starting_structure": "a calculated one from the Alexandria database"}, "ground_state": {"method": "r²SCAN+U", "program": "dft", "energy_above_hull_meV_per_atom": 39, "magnetic_order": "antiferromagnetic"}, "notes_on_the_results": {"notes": ["Every transition is moved up by 0.99 eV, which makes the least direct gap 1.83 eV, as in HSE06. That is also its band gap.", "The transition across r²SCAN+U's least direct gap is forbidden or nearly so: its Kane energy 2|p|²/m is under 0.01 eV. The first transition at that point whose mean Kane energy is 1 eV or more lies 1.10 eV higher.", "Direct absorption that is under 1 per μm, but can still matter in a thick piece, begins at the least direct gap of 1.83 eV.", "The polarisations' onsets lie close together: their spread, from where one reaches 1 per μm to where all do, is 0.08 eV.", "Up to 9 eV, the mean ε₂, smoothed by 0.1 eV, has a peak of 3.9 at 5.7 eV.", "Light of 589 nm lies above the direct gap, so the index there is the real part of a complex one, which we haven't tested and which can change fast with the wavelength. The mean index rises by 0.0982 from 656 to 486 nm, for an Abbe number of 13.6, which doesn't count, since the crystal absorbs at or near those wavelengths.", "Sunlight (AM1.5G) offers 18.9 mA/cm² above the band gap of 1.83 eV, of which a film 500 nm thick on a mirror, with no reflection at its front, absorbs 4.4. With only the radiative loss of a perfect absorber with that gap, a film's efficiency would be 6.1%. That is as uncertain as the absorption near the edge.", "The shift exceeds the gap that it corrects, so the strength of the absorption near the edge is uncertain. Where that absorption is strong, the index is uncertain too, even at long wavelengths. In a magnet one shift for all transitions is crude, and those within an ion's own shell, which colour many such crystals, are missing. If p, d or f levels of Hg and Te form a band edge, spin–orbit coupling mixes them, which can brighten a weak or forbidden transition, though not one that parity forbids."]}, "run_times": {"this_property": ["HSE06 single point with band energies (20 atoms, 32 k-points, bands at 1 k-point, spin-polarised): 44 s on 16 vCPUs (AMD EPYC 9R45).", "r²SCAN+U single point with independent-particle optics (20 atoms, 200 k-points, 175 bands, k·p interpolation between the k-points, spin-polarised): 99 s on 16 vCPUs (Intel Xeon).", "r²SCAN+U single point with independent-particle optics (20 atoms, 200 k-points, 1 k-point for the optics, 36 empty bands, spin-polarised): 88 s on 16 vCPUs (Intel Xeon).", "Together these used 62 vCPU-minutes."]}}